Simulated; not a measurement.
{"formula": "Sc2InSn", "space_group": "P4/mmm", "property": "orbital make-up of the electronic states", "method": {"name": "r²SCAN, with Löwdin's projections of the states", "program": "our DFT code", "known_error": "In our tests on 61 crystals, our DFT code and VASP agreed within 0.05 eV on a centre and 1 point on a share nine times in ten, but another choice of orbitals often changes a share by 10 to 60% of itself, and typically moves a centre by 0.1 eV, or by 0.3 for an early metal's d and 0.7 for a metal's p."}, "notes": ["Our DFT code projects the states on free atoms' orbitals, made orthogonal by Löwdin's method, and our own script averages over energy, so counts and shares are approximate.", "A shell's centre is the mean energy of the middle 80% of its filled states, over all its element's atoms, and its marks are the means around their 10% and 90% points. Its count includes its share of the bonds, so a formally empty shell has one too.", "Energies are from the Fermi level, and states are counted down to −17 eV. A shell may have gaps between its marks, so its centre is a mean and needn't be a level. Weight in a distant band can pull a mark far out, and the centre too.", "Densities of states are of both spins, and are converged to about 5%, except beside narrow peaks and in dips. Those at the Fermi level are averaged over about 0.1 eV, so beside a steep edge they take in its tail.", "The rest of the states lies in shells that aren't named, such as most elements' outer s, or in no orbital, as between the atoms. Most metals' empty p shells aren't projected on, so their neighbours' counts and shares take in part of that weight.", "The d shell of Sc is wide enough to take in part of the neighbours' states, so its weight in the filled states and at the Fermi level can be too high.", "These states are calculated without spin–orbit coupling, which would split In 5p and Sn 5p.", "The remaining notes are on the crystal's structure and ground state.", "r²SCAN can give a metal moments that are too large, or that the real one lacks, and can choose the wrong order."], "caution": "The crystal's structure or ground state is in some doubt; see the notes after the results.", "structure": {"cell": {"a": 4.527, "c": 4.368}, "sites": [["Sc", "2e", 0, 0.5, 0.5], ["In", "1a", 0, 0, 0], ["Sn", "1c", 0.5, 0.5, 0]], "relaxed_in": "r²SCAN", "starting_structure": "a calculated one from the Alexandria database"}, "values": {"filled_shells": {"Sc 3d": {"electrons_per_atom": 1.9, "centre_eV": -1.59, "lower_mark_eV": -5.0, "upper_mark_eV": -0.2}, "In 5s": {"electrons_per_atom": 1.2, "centre_eV": -5.96, "lower_mark_eV": -8.9, "upper_mark_eV": -2.3}, "In 5p": {"electrons_per_atom": 2.4, "centre_eV": -2.89, "lower_mark_eV": -7.5, "upper_mark_eV": -0.8}, "Sn 5s": {"electrons_per_atom": 1.4, "centre_eV": -7.88, "lower_mark_eV": -9.4, "upper_mark_eV": -3.9}, "Sn 5p": {"electrons_per_atom": 3.0, "centre_eV": -3.02, "lower_mark_eV": -6.1, "upper_mark_eV": -1.3}}, "states_at_the_fermi_level_per_eV_per_atom": 0.59, "mean_states_per_eV_per_atom_in_ranges_from_the_fermi_level": {"−1.5 to 0 eV": 0.53, "−0.3 to 0 eV": 0.6, "0 to 0.3 eV": 0.48, "0 to 1.5 eV": 0.72}, "shares_at_the_fermi_level_percent": {"Sc 3d": 66, "In 5p": 12, "Sn 5p": 10, "In 5s": 3, "Sn 5s": 2, "the rest": 7}, "states_at_the_fermi_level_per_eV_per_atom_of_its_element": {"Sc 3d": 0.78, "In 5s": 0.081, "In 5p": 0.28, "Sn 5s": 0.056, "Sn 5p": 0.23}}, "ground_state": {"method": "r²SCAN", "program": "our DFT code", "energy_above_hull_meV_per_atom": 61, "magnetic_order": "antiferromagnetic", "kind_of_order_is_decided_in_this_method": false}, "notes_on_the_results": {"notes": ["Within 1.5 eV of the Fermi level the density of states, per eV and atom and averaged over about 0.1 eV, is highest (1.26) at +0.90 eV. Within 1.5 eV of the Fermi level it is lowest (0.34) at +0.50 eV.", "The remaining notes are on the crystal's structure and ground state.", "The magnetic order is undecided, since the lowest states are too close to rank with confidence."]}, "run_times": {"this_property": ["Our DFT code, r²SCAN single point with density of states (8 atoms, 256 k-points, 1,800-point k-mesh for the density of states, spin-polarised): 19 s on 16 vCPUs (AMD EPYC)."]}}